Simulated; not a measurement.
{"formula": "Hf2Ti4Sn3C3", "space_group": "C2/c", "property": "orbital make-up of the electronic states", "method": {"name": "r²SCAN, with Löwdin's projections of the states", "program": "our DFT code", "known_error": "In our tests on 61 crystals, our DFT code and VASP agreed within 0.05 eV on a centre and 1 point on a share nine times in ten, but another choice of orbitals often changes a share by 10 to 60% of itself, and typically moves a centre by 0.1 eV, or by 0.3 for an early metal's d and 0.7 for a metal's p."}, "notes": ["Our DFT code projects the states on free atoms' orbitals, made orthogonal by Löwdin's method, and our own script averages over energy, so counts and shares are approximate.", "A shell's centre is the mean energy of the middle 80% of its filled states, over all its element's atoms, and its marks are the means around their 10% and 90% points. Its count includes its share of the bonds, so a formally empty shell has one too.", "Energies are from the Fermi level, and states are counted down to −17 eV. A shell may have gaps between its marks, so its centre is a mean and needn't be a level. Weight in a distant band can pull a mark far out, and the centre too.", "Densities of states are of both spins, and are converged to about 5%, except beside narrow peaks and in dips. Those at the Fermi level are averaged over about 0.1 eV, so beside a steep edge they take in its tail.", "The rest of the states lies in shells that aren't named, such as most elements' outer s, or in no orbital, as between the atoms. Most metals' empty p shells aren't projected on, so their neighbours' counts and shares take in part of that weight.", "These states are calculated without spin–orbit coupling, which would split Hf 5d and Sn 5p."], "values": {"filled_shells": {"Hf 5d": {"electrons_per_atom": 3.1, "centre_eV": null, "lower_mark_eV": null, "upper_mark_eV": -0.8}, "Ti 3d": {"electrons_per_atom": 2.8, "centre_eV": -2.56, "lower_mark_eV": -6.6, "upper_mark_eV": -0.5}, "Sn 5s": {"electrons_per_atom": 1.4, "centre_eV": -7.88, "lower_mark_eV": -10.6, "upper_mark_eV": -3.5}, "Sn 5p": {"electrons_per_atom": 2.8, "centre_eV": -3.55, "lower_mark_eV": null, "upper_mark_eV": -1.5}, "C 2p": {"electrons_per_atom": 3.4, "centre_eV": -3.8, "lower_mark_eV": -5.3, "upper_mark_eV": -2.8}}, "states_at_the_fermi_level_per_eV_per_atom": 0.42, "mean_states_per_eV_per_atom_in_ranges_from_the_fermi_level": {"−1.5 to 0 eV": 0.33, "−0.3 to 0 eV": 0.35, "0 to 0.3 eV": 0.47, "0 to 1.5 eV": 0.65}, "shares_at_the_fermi_level_percent": {"Ti 3d": 61, "Hf 5d": 18, "Sn 5p": 12, "C 2p": 3, "Sn 5s": 1, "the rest": 4}, "states_at_the_fermi_level_per_eV_per_atom_of_its_element": {"Hf 5d": 0.45, "Ti 3d": 0.77, "Sn 5s": 0.022, "Sn 5p": 0.21, "C 2p": 0.051}}, "structure": {"cell": {"a": 9.686, "b": 5.588, "c": 14.318, "beta": 103.08}, "sites": [["Hf", "8f", 0.0537, 0.0832, 0.9125], ["Ti", "8f", 0.1101, 0.4165, 0.0795], ["Ti", "8f", 0.2234, 0.4168, 0.4205], ["Sn", "4e", 0, 0.5629, 0.25], ["Sn", "8f", 0.1769, 0.0932, 0.2503], ["C", "4c", 0.25, 0.25, 0], ["C", "8f", 0.0849, 0.2546, 0.5]], "relaxed_in": "r²SCAN", "starting_structure": "a calculated one from the Open Quantum Materials Database"}, "ground_state": {"method": "r²SCAN", "program": "our DFT code", "energy_above_hull_meV_per_atom": 13, "magnetic_order": "none"}, "notes_on_the_results": {"notes": ["Part of Hf 5d lies far down, among the s bands, which pull its lower mark down to −9.0 eV, and can pull its centre too, which comes out at −3.40 eV, so neither is given as a value.", "Part of Sn 5p lies far down, among the s bands, which pull its lower mark down to −8.1 eV, so that isn't given as a value.", "Within 1.5 eV of the Fermi level the density of states, per eV and atom and averaged over about 0.1 eV, is highest (0.79) at the upper end of that range. Within 1.5 eV of the Fermi level it is lowest (0.27) at −0.95 eV."]}, "run_times": {"this_property": ["Our DFT code, r²SCAN single point with density of states (24 atoms, 8×8×8 k-mesh, 14×14×14 k-mesh for the density of states): 7.3 min on 16 vCPUs (Intel Xeon)."]}}